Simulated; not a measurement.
{"subject": "AlP with Se on 6.25% of the P sites (1.5×10²¹ cm⁻³)", "series": ["Dopants on 6.25% of the P sites of AlP (1.5×10²¹ cm⁻³)", "Se on P in AlP"], "host": {"name": "AlP", "space_group": "F-43m", "conventional_vectors_ang": {"a": [5.478, 0.0, 0.0], "b": [0.0, 5.478, 0.0], "c": [0.0, 0.0, 5.478]}, "about": "Its lattice was relaxed beforehand in our DFT code, with r²SCAN.", "conduction_edge_at": "X", "valence_edge_at": "Γ"}, "cell": {"about": "One neutral dopant in a periodic cell with the undoped lattice, so the dopants form an ordered array, all of them substitutional, with no pairs, clusters or compensating defects. It doesn't show whether so much can be dissolved, or how much of it would be active in a real sample. In particular, one neutral dopant can't form a negative DX centre by taking another's electron.", "formula": "Al16P15Se", "nearest_dopants_apart_ang": 9.5, "vectors_ang": [[-5.478, 5.478, 5.478], [5.478, -5.478, 5.478], [5.478, 5.478, -5.478]]}, "structure": {"method": "r²SCAN in VASP 6.6.1 (our patched build), on a k-mesh of 3×3×3, through Γ, with our own optimiser. PBEsol first relaxed 6 starts with no symmetry in a cell of 64 atoms: the dopant on its site, with its neighbours moved out or in, with a bond broken in either of two ways, and shaken. r²SCAN then relaxed the lowest few there, each with the symmetry that it nearly had, and the best once more with no symmetry and a bond stretched. The lowest, and up to three others that might be lower at this concentration, were then relaxed in this cell. A form with less symmetry is taken only if it's lower by about 0.03 eV. In r²SCAN, a dopant whose valence differs from the replaced atom's began with a moment, and unless one is given lost it, or was lower without it. A hybrid's own relaxation, which wasn't run, might trap a carrier that this leaves free. On a k-mesh of 6×6×6, shifted off Γ, the best form's forces were large, so it was relaxed again there.", "site": "P site, beside 4 Al", "point_group": "-43m", "keeps_the_site's_symmetry": true, "dopant's_move_ang": 0.0, "bonds_ang": ["Al 2.525", "Al 2.525", "Al 2.525", "Al 2.525"], "the_replaced_atom's_bonds_ang": ["Al 2.372", "Al 2.372", "Al 2.372", "Al 2.372"], "atoms_near_the_dopant_ang": ["Se 0.000 0.000 0.000", "Al -1.458 1.458 1.458", "Al -1.458 -1.458 -1.458", "Al 1.458 -1.458 1.458", "Al 1.458 1.458 -1.458", "P -0.014 -2.747 2.747", "P -0.014 2.747 -2.747", "P -2.747 -0.014 2.747", "P 2.747 2.747 0.014", "P 2.747 0.014 2.747", "P -2.747 2.747 -0.014", "P 0.014 2.747 2.747", "P 0.014 -2.747 -2.747", "P 2.747 -0.014 -2.747", "P 2.747 -2.747 -0.014", "P -2.747 0.014 -2.747", "P -2.747 -2.747 0.014"]}, "lattice_strain": {"method": "r²SCAN in VASP 6.6.1 (our patched build): the doped cell's stress, less the undoped cell's and corrected for the plane waves' cutoff and the forces left on its atoms, over the host's stiffness. This is the strain that would free the cell, to first order, averaged over the dopant's orientations. It includes the free carriers' own effect. The bands below are at the undoped lattice, and the gap's further change is the undoped host's under this strain, in r²SCAN.", "known_error": "Against measured lattices, for 17 dopants in Si, Ge, diamond, GaAs, GaSb and two oxides, the median error in the strain over the dopants' density was 0.25 Å³, or 9%, with every sign right, which passed our check. In those oxides, Nb's in SrTiO₃ was 1% too large, and Sn's in In₂O₃ 37% too small. It has no layered host.", "mean_linear_strain_percent": 0.102, "linear_strain_over_the_dopants'_density_ang3": 0.67, "gap's_further_change_eV": 0.005}, "bands": {"method": "Each method is a self-consistent run in VASP 6.6.1 (our patched build) on the structure above, with a Gaussian smearing of 0.08 eV and no spin–orbit coupling. Our own script unfolds its orbitals by projecting them on the host's Bloch states. A doped cell's band edge is where most of the weight of the host's edge state has gone, so the dopant's own states may lie in the gap beyond it. Where the dopant splits degenerate states, an edge or valley is the mean of those that fold onto one k-point of the cell. Changes are from the same cell with no dopant, and an edge's own shift is against the mean potential at the cores of the host's atoms beyond the dopant's neighbours. A share on an atom is that of the weight within all the atoms' spheres. Carriers count as free where over half of their orbital (or 35%, if that gives a whole number of them) lies on the host's few states nearest the edge, or nearly all on its nearest dozen, and the edge itself holds some. Two filled orbitals that share one such state evenly count as one. The plane waves reach 330 eV, with the PAW files Al_GW, P_GW and Se_GW. The undoped host's Fermi surface for that many carriers comes from fine k-meshes of its primitive cell, in the same method, at 0 K, and gives the rigid bands' values. The unfolded band's shift and slope at 2 pairs of k-points then give the values with the dopant, and those with the same carriers in a uniform background in its place. Those points lie away from the array's Bragg planes, on HSE06's surface for the nearest of 0.5, 1, 2 or 3 carriers in the cell. An ordered array also slows an orbital just by mixing in the host's states that it folds nearby, as a random alloy wouldn't. So the slope is divided by that which the same mixture of up to 14 of the nearest would have in the rigid bands. The Fermi level and the edges keep the array's repulsion between those states, except among nearly level ones, whose mean is taken. The optical mass is ne²/ε₀ωp², with ωp unscreened, so a measured plasma edge lies lower by about √ε∞. It has no enhancement by phonons. None of these functionals has the carriers' dynamical screening, which narrows a real doped crystal's gap, and only the hybrid has part of their exchange. The array folds host states near the conduction edge onto each other, and the dopant's self-consistent potential mixes them. The scattering potential is the root-mean-square matrix element between those that first become nearly level, about 0.00 eV from the edge and 1.15 Å⁻¹ apart, times the cell's volume. Where a second band is nearly level at the same wavevector, the mean includes the element with it too, which may be zero by symmetry. In the Born approximation the rate of scattering between them goes as its square. It isn't a mobility, and says nothing of scattering between other states. It's left out where the dopant mixes them strongly with further levels.", "known_error": "The masses missed our check against measured plasma energies: for 10 pairs of host and dopant, HSE06's median error was 32%, and the meta-GGAs' 19 to 34%. In HSE06, Mo in In₂O₃ got no mass, and counts as a miss. P in Ge was within 1%, Sn in In₂O₃ about 10% too light, C in GaAs 45% too heavy, and Nb in SrTiO₃ 65% too light. Two labs' masses for Al in ZnO themselves differ by a factor of 1.8. The rise of the absorption edge, or of the Fermi level over the valence edge, missed our check: for 10 donors in oxides and GaN, HSE06's was always above the measured one, by a median of 0.24 eV, or 82%, and the meta-GGAs' by 0.23 to 0.29 eV. It had the right order in 39 of the 41 pairs of one lab's samples that differ by over 0.05 eV. The gap's narrowing by carriers missed our check: for Si in β-Ga₂O₃ and Zn in GaAs, HSE06 gave only about 12% of that inferred from measurements, and the meta-GGAs about 5%. In our tests on F in ZnO and Al in Si, a cutoff of 620 eV with finer grids moved the meta-GGAs' change of gap, Fermi level and mass by at most 1%. For Al in 54 atoms of Si, a finer k-mesh moved HSE06's by 3%, 1% and under 1%. The array's shape matters. For 147 dopants in two shapes of cell, scaled to one concentration, r²SCAN's change of gap differed by a median of 0.012 eV (28% of it), and for one in ten by over 0.04 eV, or more than its own size. Between two shapes of cell, for 120 donors and acceptors in r²SCAN, the dopant's effect on the Fermi level differed by a median of 0.006 eV (2% of its depth), and for one in ten by over 0.04 eV (9%). Its effect on the mass differed by under 4% of the mass for nine in ten.", "HSE06, a screened hybrid": {"k_mesh": "2×2×2, shifted off Γ", "spin": "It was run without spin.", "outcome": "Each dopant gives 1 free electron to the host's conduction band, or 1.5×10²¹ cm⁻³.", "undoped_gap_eV": 2.284, "gap_change_eV": -0.004, "conduction_edge": {"shift_eV": -0.118, "weight_kept_percent": 100, "on_the_dopant_percent": 3.2, "split_between": [{"shift_eV": -0.347, "weight_percent": 33}, {"shift_eV": -0.004, "weight_percent": 67}]}, "valence_edge": {"shift_eV": -0.114, "weight_kept_percent": 98, "on_the_dopant_percent": 2.8}, "free_electrons": {"with_the_dopant": {"fermi_level_above_the_conduction_edge_eV": 0.514, "fermi_level_above_the_valence_edge_eV": 2.794, "optical_mass_in_electron_masses": 0.424, "unscreened_plasma_energy_eV": 2.22}, "undoped_in_a_uniform_background": {"gap_change_eV": -0.074, "fermi_level_above_the_conduction_edge_eV": 0.548, "optical_mass_in_electron_masses": 0.432, "unscreened_plasma_energy_eV": 2.2}, "undoped_with_rigid_bands": {"fermi_level_above_the_conduction_edge_eV": 0.534, "optical_mass_in_electron_masses": 0.443, "unscreened_plasma_energy_eV": 2.18, "states_at_the_fermi_level_per_eV_cm3": 5.2e+21}}, "band_at_the_fermi_surface": {"slope_over_the_undoped_band's": 1.04, "at_each_pair_of_k_points": [1.05, 1.04], "with_only_the_seven_nearest_put_down_to_the_array": 1.04, "with_the_array's_own_slowing": 1.03, "weight_kept_percent": 91, "on_the_dopant_percent": 4.0, "mostly_in_its_shell": "s", "on_the_replaced_atom_when_undoped_percent": 2.6}, "scattering_potential_for_electrons_eV_ang3": 75.0}, "r²SCAN, a meta-GGA": {"k_mesh": "6×6×6, shifted off Γ", "spin": "It was run without spin.", "outcome": "Each dopant gives 1 free electron to the host's conduction band, or 1.5×10²¹ cm⁻³.", "undoped_gap_eV": 1.933, "gap_change_eV": 0.043, "conduction_edge": {"shift_eV": -0.069, "weight_kept_percent": 99, "on_the_dopant_percent": 3.2, "split_between": [{"shift_eV": -0.269, "weight_percent": 33}, {"shift_eV": 0.03, "weight_percent": 67}]}, "valence_edge": {"shift_eV": -0.112, "weight_kept_percent": 98, "on_the_dopant_percent": 2.8}, "free_electrons": {"with_the_dopant": {"fermi_level_above_the_conduction_edge_eV": 0.494, "fermi_level_above_the_valence_edge_eV": 2.471, "optical_mass_in_electron_masses": 0.447, "unscreened_plasma_energy_eV": 2.17}, "undoped_in_a_uniform_background": {"gap_change_eV": -0.021, "fermi_level_above_the_conduction_edge_eV": 0.521, "optical_mass_in_electron_masses": 0.454, "unscreened_plasma_energy_eV": 2.15}, "undoped_with_rigid_bands": {"fermi_level_above_the_conduction_edge_eV": 0.517, "optical_mass_in_electron_masses": 0.457, "unscreened_plasma_energy_eV": 2.14, "states_at_the_fermi_level_per_eV_cm3": 5.4e+21}, "rigid_bands'_change_with_spin_orbit_coupling": {"fermi_level's_depth_eV": 0.0, "optical_mass_percent": 0}}, "band_at_the_fermi_surface": {"slope_over_the_undoped_band's": 1.02, "at_each_pair_of_k_points": [1.03, 1.02], "with_only_the_seven_nearest_put_down_to_the_array": 1.02, "with_the_array's_own_slowing": 1.01, "weight_kept_percent": 92, "on_the_dopant_percent": 3.8, "mostly_in_its_shell": "s", "on_the_replaced_atom_when_undoped_percent": 2.7}, "scattering_potential_for_electrons_eV_ang3": 65.0}, "TASK, a meta-GGA made for band gaps": {"k_mesh": "6×6×6, shifted off Γ", "spin": "It was run without spin.", "outcome": "Each dopant gives 1 free electron to the host's conduction band, or 1.5×10²¹ cm⁻³.", "undoped_gap_eV": 2.491, "gap_change_eV": -0.009, "conduction_edge": {"shift_eV": -0.128, "weight_kept_percent": 100, "on_the_dopant_percent": 3.2, "split_between": [{"shift_eV": -0.375, "weight_percent": 33}, {"shift_eV": -0.006, "weight_percent": 66}]}, "valence_edge": {"shift_eV": -0.119, "weight_kept_percent": 97, "on_the_dopant_percent": 2.6}, "free_electrons": {"with_the_dopant": {"fermi_level_above_the_conduction_edge_eV": 0.526, "fermi_level_above_the_valence_edge_eV": 3.008, "optical_mass_in_electron_masses": 0.416, "unscreened_plasma_energy_eV": 2.24}, "undoped_in_a_uniform_background": {"gap_change_eV": -0.093, "fermi_level_above_the_conduction_edge_eV": 0.567, "optical_mass_in_electron_masses": 0.426, "unscreened_plasma_energy_eV": 2.22}, "undoped_with_rigid_bands": {"fermi_level_above_the_conduction_edge_eV": 0.55, "optical_mass_in_electron_masses": 0.438, "unscreened_plasma_energy_eV": 2.19, "states_at_the_fermi_level_per_eV_cm3": 5.1e+21}}, "band_at_the_fermi_surface": {"slope_over_the_undoped_band's": 1.05, "at_each_pair_of_k_points": [1.06, 1.05], "with_only_the_seven_nearest_put_down_to_the_array": 1.05, "with_the_array's_own_slowing": 1.04, "weight_kept_percent": 89, "on_the_dopant_percent": 3.9, "mostly_in_its_shell": "s", "on_the_replaced_atom_when_undoped_percent": 2.9}, "scattering_potential_for_electrons_eV_ang3": 81.0}, "LAK, a meta-GGA made for gaps and bonding": {"k_mesh": "6×6×6, shifted off Γ", "spin": "It was run without spin.", "outcome": "Each dopant gives 1 free electron to the host's conduction band, or 1.5×10²¹ cm⁻³.", "undoped_gap_eV": 2.399, "gap_change_eV": 0.043, "conduction_edge": {"shift_eV": -0.071, "weight_kept_percent": 99, "on_the_dopant_percent": 3.2, "split_between": [{"shift_eV": -0.272, "weight_percent": 33}, {"shift_eV": 0.028, "weight_percent": 67}]}, "valence_edge": {"shift_eV": -0.114, "weight_kept_percent": 98, "on_the_dopant_percent": 2.7}, "free_electrons": {"with_the_dopant": {"fermi_level_above_the_conduction_edge_eV": 0.453, "fermi_level_above_the_valence_edge_eV": 2.895, "optical_mass_in_electron_masses": 0.471, "unscreened_plasma_energy_eV": 2.11}, "undoped_in_a_uniform_background": {"gap_change_eV": -0.013, "fermi_level_above_the_conduction_edge_eV": 0.479, "optical_mass_in_electron_masses": 0.482, "unscreened_plasma_energy_eV": 2.09}, "undoped_with_rigid_bands": {"fermi_level_above_the_conduction_edge_eV": 0.477, "optical_mass_in_electron_masses": 0.483, "unscreened_plasma_energy_eV": 2.08, "states_at_the_fermi_level_per_eV_cm3": 5.8e+21}}, "band_at_the_fermi_surface": {"slope_over_the_undoped_band's": 1.03, "at_each_pair_of_k_points": [1.03, 1.02], "with_only_the_seven_nearest_put_down_to_the_array": 1.02, "with_the_array's_own_slowing": 1.01, "weight_kept_percent": 93, "on_the_dopant_percent": 3.9, "mostly_in_its_shell": "s", "on_the_replaced_atom_when_undoped_percent": 2.6}, "scattering_potential_for_electrons_eV_ang3": 66.0}, "agreement": "The methods agree on the number of free carriers. At the undoped lattice the gap changes by no more than 0.01 eV in HSE06 and TASK, and widens in r²SCAN and LAK. Against the rigid bands', the optical mass changes by no more than 8% in HSE06, r²SCAN, TASK and LAK."}, "repeat_in_a_second_code": {"method": "This case was drawn to be run in PBEsol in both VASP and Quantum ESPRESSO 7.5 (PseudoDojo's norm-conserving potentials, at 90 Ry), on the same structure and k-points. That tests the programs and potentials, and not the functional or our unfolding, since both take VASP's weights. Nor are these strains predictions, as the atoms aren't at rest in PBEsol.", "gap_change_eV": {"VASP": 0.043, "Quantum ESPRESSO": 0.043, "difference_percent": 0}, "conduction_band's_slope_over_the_undoped_one's": {"VASP": 1.014, "Quantum ESPRESSO": 1.014, "difference_percent": 0}, "scattering_potential_for_electrons_eV_ang3": {"VASP": 56, "Quantum ESPRESSO": 56, "difference_percent": 0}, "linear_strain_over_the_dopants'_density_ang3": {"VASP": 0.68, "Quantum ESPRESSO": 0.68, "difference_percent": 0}}, "run_times": ["PBEsol bands of the doped cell in Quantum ESPRESSO (32 atoms): 145 s on 32 vCPUs (Intel Xeon).", "PBEsol bands of the undoped cell in Quantum ESPRESSO (32 atoms): 141 s on 32 vCPUs (Intel Xeon)."]}